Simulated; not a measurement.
{"formula": "LaPd", "space_group": "Cmcm", "property": "pair of antisites", "of": {"defect": "La and Pd on each other's sites", "charge": 0}, "method": {"name": "r²SCAN supercell, relaxed in a fixed cell", "program": "dft", "known_error": "It wasn't checked against measurement; in our tests larger cells changed it by up to 0.52 eV, and may change it by more where the two atoms aren't neighbours or leave their sites."}, "notes": ["Two nearby atoms of unlike elements, from among La and Pd, were exchanged in a supercell of 48 atoms that repeats every 11.1 Å, and all atoms were relaxed in the fixed cell."], "structure": {"cell": {"a": 3.97, "b": 11.091, "c": 4.653}, "sites": [["La", "4c", 0, 0.1345, 0.25], ["Pd", "4c", 0, 0.4121, 0.25]], "relaxed_in": "r²SCAN", "starting_structure": "a calculated one from the Materials Project"}, "values": {"energy_to_exchange_two_nearby_atoms_eV": 2.46}, "ground_state": {"method": "r²SCAN", "program": "dft", "energy_above_hull_meV_per_atom": 0, "magnetic_order": "none"}, "notes_on_the_results": {"notes": ["The cheapest pair that stays exchanged is La–Pd (3.08 Å), whose exchange takes 2.46 eV.", "The mean distance to the atoms that were nearest to each site goes from 3.12 to 2.82 Å with Pd on La's site (1 La and 6 Pd, which end at 2.62 to 2.93 Å) and from 3.10 to 3.68 Å with La on Pd's site (3 Pd and 6 La, which end at 2.62 to 4.30 Å). Those atoms are each site's nearest before the swap, and needn't be so afterwards. The distances that shorten by 0.4 Å or more, to under 3.6 Å, are 1 La–Pd from 3.08 to 2.62 Å, 2 La–Pd from 3.78 to 2.98 Å, 2 Pd–Pd from 3.17 to 2.72 Å and 4 La–Pd from 4.72 to 3.50 Å. In all, 1 Pd and 1 La move by 1.0 to 1.5 Å.", "A learned potential (PET-OMat) gave DFT its first guess, and found no other low minimum by pushing the atoms around this pair, leaving aside any in which it goes back. La–Pd (3.10 Å) and La–Pd (3.17 Å) don't count, since on relaxing one of the two atoms goes back to its own site. But the exchange of La–Pd (3.10 Å) then leaves another defect, with an atom of Pd 2.4 Å from the nearest Pd site. That takes only about 2.0 eV, on the relaxation's k-points and with no further check, so the crystal may disorder more easily than its swap suggests."]}, "run_times": {"this_property": ["The learned potential PET-OMat, relaxations of a supercell with an antisite pair (48 atoms, 3 defect positions): 32 s on 16 vCPUs (Intel Xeon).", "r²SCAN relaxation in a fixed cell, 4 runs (48 atoms, 16 k-points): from 43 s (4 steps) to 5.0 min (17 steps) on 16 vCPUs (AMD EPYC), summing to 9.3 min.", "r²SCAN single point, 7 runs (48 atoms): from 86 s to 3.9 min (both of those: 16 k-points, spin-polarised) on 16 vCPUs (AMD EPYC), summing to 19 min.", "r²SCAN single point, 2 runs (4 atoms): 7 s (192 k-points) and 21 s (1,536 k-points) on 4 vCPUs (AMD EPYC).", "Together these used 7.7 vCPU-hours.", "Its runs, timed or not, include those on the perfect crystal."]}}